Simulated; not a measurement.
{"formula": "Na2Si2S5", "space_group": "Cmcm", "property": "elastic stiffness", "method": {"name": "r²SCAN, from the stresses under strains of about 1% with the atoms relaxed, at 0 K", "program": "dft", "known_error": "In our tests of r²SCAN on semiconductors and insulators without moments, the bulk modulus was typically 6% from the measured one (167 crystals), and the shear modulus 4%, mostly too high (57)."}, "notes": ["The constants are the independent ones, in Voigt's notation, with x along a and y in the plane of a and b.", "The first three moduli are a polycrystal's, as Hill's means of Reuss's and Voigt's bounds, and they give the sound speeds and the Debye temperature. The hydrostatic bulk modulus is a single crystal's, in the limit of zero pressure. The minimum conductivity is Cahill's estimate of what vibrations alone would carry in the same solid fully disordered, at high temperature, and isn't the crystal's.", "An elastically stable crystal can still have unstable vibrations.", "The remaining notes are on the crystal's structure and ground state.", "The gap in r²SCAN is typically 20 to 30% too narrow, by our tests."], "values": {"bulk_modulus_GPa": 21.0, "shear_modulus_GPa": 6.2, "young_modulus_GPa": 17.0, "poisson_ratio": 0.36, "elastically_stable": true, "elastic_constants_GPa": {"C11": 35.2, "C12": 18.4, "C13": 12.6, "C22": 29.6, "C23": 10.4, "C33": 42.2, "C44": 5.4, "C55": 2.9, "C66": 5.4}, "density_g_per_cm3": 2.06, "hydrostatic_bulk_modulus_GPa": 20.9, "bulk_modulus_bounds_GPa": [20.9, 21.1], "shear_modulus_bounds_GPa": [5.4, 7.1], "universal_anisotropy_index": 1.6, "bulk_over_shear_modulus": 3.36, "young_moduli_along_x_y_z_GPa": [22.8, 19.6, 37.0], "linear_compressibilities_along_x_y_z_per_TPa": [12.1, 21.0, 14.9], "longitudinal_sound_speed_km_per_s": 3.77, "transverse_sound_speed_km_per_s": 1.74, "mean_sound_speed_km_per_s": 1.96, "debye_temperature_K": 204, "minimum_lattice_thermal_conductivity_W_per_m_K": 0.49}, "measured": ["Measured on Na4Si4S10 (orthorhombic): density 2.09 g/cm³ (experimental density)."], "structure": {"cell": {"a": 12.756, "b": 12.696, "c": 10.43}, "sites": [["Na", "8e", 0.1515, 0, 0], ["Na", "8g", 0.1616, 0.2554, 0.25], ["Si", "8f", 0, 0.2534, 0.5842], ["Si", "8g", 0.1352, 0.5519, 0.25], ["S", "4c", 0, 0.4526, 0.25], ["S", "4c", 0, 0.8453, 0.25], ["S", "8f", 0, 0.1593, 0.0768], ["S", "8g", 0.2331, 0.9599, 0.25], ["S", "16h", 0.1396, 0.3494, 0.5819]], "relaxed_in": "r²SCAN", "starting_structure": "a measured one from the Crystallography Open Database"}, "ground_state": {"method": "r²SCAN", "program": "dft", "energy_above_hull_meV_per_atom": 0, "magnetic_order": "none"}, "run_times": {"this_property": ["r²SCAN relaxation in a fixed cell for the elastic constants, 7 runs (36 atoms, 32 k-points): from 24 s (4 steps) to 60 s (7 steps) on 16 vCPUs (AMD EPYC), summing to 5.2 min."]}}